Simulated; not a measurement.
{"formula": "NaZrVO5", "space_group": "C2/c", "property": "orbital make-up of the electronic states", "method": {"name": "r²SCAN, with Löwdin's projections of the states", "program": "our DFT code", "known_error": "In our tests on 61 crystals, our DFT code and VASP agreed within 0.05 eV on a centre and 1 point on a share nine times in ten, but another choice of orbitals often changes a share by 10 to 60% of itself, and typically moves a centre by 0.1 eV, or by 0.3 for an early metal's d and 0.7 for a metal's p."}, "notes": ["Our DFT code projects the states on free atoms' orbitals, made orthogonal by Löwdin's method, and our own script averages over energy, so counts and shares are approximate.", "A shell's centre is the mean energy of the middle 80% of its filled states, over all its element's atoms, and its marks are the means around their 10% and 90% points. Its count includes its share of the bonds, so a formally empty shell has one too.", "What a shell has below the lowest energy that is counted, as in the 2s bands of N, O and F, is left out, so its count can be short.", "Energies are from the valence-band top, and states are counted down to −12 eV. A shell may have gaps between its marks, so its centre is a mean and needn't be a level. Weight in a distant band can pull a mark far out, and the centre too.", "The shares of the highest filled and the lowest empty state are means over any states that are degenerate with them. Those within 0.3 eV can differ, since a flatter band nearby can outweigh that state.", "The rest of the states lies in shells that aren't named, such as most elements' outer s, or in no orbital, as between the atoms. Most metals' empty p shells aren't projected on, so their neighbours' counts and shares take in part of that weight.", "The remaining notes are on the crystal's structure and ground state.", "In a chromate or an alkali metal's vanadate, the gap in r²SCAN can be too wide, as four were by 15 to 23% in our tests."], "values": {"filled_shells": {"Zr 4d": {"electrons_per_atom": 1.7, "centre_eV": -3.08, "lower_mark_eV": -4.4, "upper_mark_eV": -1.0}, "V 3d": {"electrons_per_atom": 2.9, "centre_eV": -3.79, "lower_mark_eV": -4.5, "upper_mark_eV": -2.6}, "O 2p": {"electrons_per_atom": 4.9, "centre_eV": -2.41, "lower_mark_eV": -4.1, "upper_mark_eV": -0.6}}, "shares_within_0.3_eV_of_the_valence_band_top_percent": {"O 2p": 93, "Zr 4d": 1, "V 3d": 1, "the rest": 5}, "shares_within_0.3_eV_of_the_conduction_band_bottom_percent": {"V 3d": 64, "O 2p": 18, "Zr 4d": 15, "the rest": 3}, "shares_of_the_highest_filled_state_percent": {"O 2p": 95, "the rest": 5}, "shares_of_the_lowest_empty_state_percent": {"V 3d": 64, "Zr 4d": 23, "O 2p": 10, "the rest": 2}}, "structure": {"cell": {"a": 7.123, "b": 9.081, "c": 7.554, "beta": 113.98}, "sites": [["Na", "4e", 0, 0.3245, 0.25], ["Zr", "4a", 0, 0, 0], ["V", "4e", 0, 0.6742, 0.25], ["O", "4e", 0, 0.0756, 0.25], ["O", "8f", 0.0955, 0.2155, 0.6218], ["O", "8f", 0.1849, 0.4393, 0.9045]], "relaxed_in": "r²SCAN", "starting_structure": "a calculated one from the Alexandria database"}, "ground_state": {"method": "r²SCAN", "program": "our DFT code", "energy_above_hull_meV_per_atom": 31, "magnetic_order": "none"}, "run_times": {"this_property": ["Our DFT code, r²SCAN single point with density of states (16 atoms, 100 k-points, 968-point k-mesh for the density of states): 55 s on 16 vCPUs (Intel Xeon)."]}}